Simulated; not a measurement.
{"material": "amorphous Hf₆₀Lu₄₀ oxynitride with 50% N", "nominal_atomic_percent": {"Hf": 24.59, "Lu": 16.39, "N": 29.51, "O": 29.51}, "how_its_cells_were_made": "The learned potential PET-MAD-S 1.6 cooled 6 melts of about 100 atoms (starting temperature 4400 to 4500 K) at 98 to 300 K/ps, with its pressure corrected to DFT's, to 45% of their starting temperature, and then to 300 K in a few ps. VASP, in r²SCAN+rVV10 without spin, then relaxed each glass's atoms and volume at 0 K. Springs kept the hot anions from pairing. So fast a quench leaves more disorder than a real glass has, and the composition may really crystallise or unmix.", "cell": "Number 6 of 6. One cell's values scatter about the glass's.", "atoms_in_the_cell": {"Hf": 24, "Lu": 17, "N": 29, "O": 30}, "structure": {"method": "A learned potential's quench, last relaxed in r²SCAN+rVV10 by our DFT code.", "cubic_cell_side_angstrom": 11.188, "positions_angstrom": {"Hf": [[1.02, 4.54, 6.75], [6.98, 6.39, 6.93], [8.38, 10.76, 8.72], [2.55, 1.4, 10.25], [10.99, 7.8, 10.7], [8.87, 0.45, 2.84], [3.78, 6.4, 11.17], [1.2, 4.37, 10.51], [3.99, 3.94, 1.71], [6.93, 5.59, 10.63], [5.02, 9.2, 6.43], [10.31, 2.45, 5.42], [9.74, 5.66, 1.34], [8.28, 9.03, 5.46], [7.83, 2.67, 8.7], [3.78, 1.38, 3.5], [9.46, 5.81, 4.83], [9.44, 2.6, 0.32], [2.33, 9.82, 8.83], [6.68, 6.16, 3.19], [10.71, 8.26, 3.06], [0.03, 11.01, 10.77], [3.19, 7.21, 3.3], [9.64, 5.37, 8.85]], "Lu": [[4.22, 4.39, 5.08], [8.09, 9.14, 0.34], [5.58, 8.53, 9.52], [6.47, 0.87, 5.78], [6.86, 2.99, 3.29], [1.93, 9.69, 5.02], [5.26, 0.61, 8.88], [6.41, 0.94, 0.64], [3.43, 6.45, 7.72], [5.78, 9.61, 3.07], [2.95, 9.83, 0.88], [4.43, 3.81, 9.59], [10.82, 8.14, 7.2], [10.98, 2.08, 8.48], [1.1, 4.83, 3.23], [2.93, 1.75, 6.63], [0.74, 1.87, 2.13]], "N": [[6.79, 10.38, 10.01], [3.71, 10.86, 10.22], [5.37, 4.69, 3.29], [2.98, 3.25, 11.18], [9.83, 7.97, 1.2], [2.51, 2.97, 3.08], [1.09, 0.39, 9.12], [1.59, 8.58, 3.05], [8.82, 4.41, 10.69], [6.48, 10.03, 5.04], [0.75, 2.24, 6.54], [7.32, 10.51, 1.88], [4.9, 2.22, 4.98], [0.22, 4.26, 8.67], [3.61, 2.06, 8.66], [7.55, 6.99, 4.94], [9.18, 9.76, 7.09], [0.17, 5.89, 0.07], [7.17, 1.04, 7.77], [10.97, 4.33, 5.07], [6.62, 8.28, 7.37], [5.2, 4.96, 0.34], [3.82, 8.55, 8.08], [7.98, 2.08, 1.62], [10.04, 7.27, 9.05], [1.3, 9.2, 10.51], [9.15, 1.43, 9.72], [2.83, 5.82, 1.74], [10.58, 6.22, 3.11]], "O": [[5.13, 2.14, 2.0], [3.74, 8.57, 4.96], [10.67, 1.32, 3.75], [9.67, 9.84, 10.23], [8.06, 1.55, 4.45], [2.7, 5.53, 9.64], [0.38, 2.39, 10.77], [2.95, 4.06, 6.83], [2.58, 5.79, 4.53], [8.19, 4.63, 3.75], [9.15, 5.86, 6.89], [9.39, 9.79, 3.75], [4.57, 11.11, 6.93], [5.14, 6.23, 9.29], [10.22, 7.81, 5.15], [10.21, 0.65, 1.23], [2.57, 0.43, 4.81], [10.76, 3.7, 1.74], [1.31, 6.5, 7.09], [6.14, 2.43, 9.98], [1.66, 0.37, 0.88], [5.21, 7.57, 2.84], [4.29, 8.27, 0.2], [5.14, 5.77, 6.42], [7.18, 7.52, 10.52], [7.67, 6.03, 1.43], [7.41, 4.9, 8.57], [9.25, 2.85, 7.19], [1.28, 9.51, 7.04], [4.15, 10.76, 2.47]]}}, "density": {"method": "The volume that VASP's r²SCAN+rVV10 gave after the learned potential's quench.", "known_error": "It was 4% from the measured density (root mean square) in 45 oxide glasses and dense films.", "g_per_cm3": 9.66}, "thermal_conductivity": {"method": "Calculated by the harmonic theory of Allen and Feldman, in r²SCAN+rVV10 without spin, by our plane-wave PAW DFT code. That relaxed the cell's atoms again at its volume, to 0.003 eV/Å, and found its force constants by perturbation theory, at 500 eV and Γ. They were interpolated to 4×4×4 wavevectors, with the long-ranged forces of the Born charges. A mode's diffusivity sums its couplings to the others by the heat flux, and we gave that sum's delta function a Gaussian's standard deviation of 1 meV, which is four spacings of the lower half of the modes. The modes have Bose–Einstein statistics, and the structure is frozen at every temperature. Anharmonicity, the long free paths of sound waves, any electrons' heat and a film's interfaces are left out.", "known_error": "It usually reads low, and it failed its check on films. For about 55 bulk oxide glasses at room temperature, it gave a median 0.8 of the measured value, and 0.65 to 1.1 for eight in ten. About a quarter of those were measured as diffusivities, which we multiplied by our own heat capacities. For 19 oxide and nitride films the median was 0.8 too, but that range was 0.5 to 1.6, and it predicted the changes between one laboratory's films no better than assuming none. In–Zn and In–Ga–Zn oxides read 0.45 to 0.75, and no oxide of Hf or Zr could be checked. Other temperatures are nearly unchecked, and the cold values can be much lower still, as Si₃N₄'s was at 100 K.", "cautions": ["Some of these results are doubtful; see the notes after them."], "at_300_k_w_per_m_k": 0.704, "along_x_y_and_z_at_300_k_w_per_m_k": [0.714, 0.705, 0.692], "by_temperature_w_per_m_k": {"100 K": 0.398, "150 K": 0.51, "200 K": 0.595, "250 K": 0.658, "300 K": 0.704, "400 K": 0.76, "500 K": 0.792, "600 K": 0.811}, "notes_on_the_results": {"cautions": ["In this cell, the Bragg reflections are near or over our limit for a glass, so there may be some crystalline order."]}}, "dielectric_response": {"method": "Perturbation theory in r²SCAN+rVV10 by our DFT code, on a shifted 2×2×2 mesh, with the ions' part from the harmonic modes at Γ. One soft mode can dominate that part in a cell.", "known_error": "These weren't themselves checked against measurements. In 356 oxide cells both constants were a median 2% above those of a method in VASP, whose static constant erred by about 25% against measured oxides. That one was 1.6 to 1.8 times too high for five of nine films with much La or Zr, and only 0.4 to 0.6 of the four highest measured constants, those of Nb₂O₅, SrTa₂O₆, LaLuO₃ and a bismuth borate.", "electronic_dielectric_constant": 5.43, "static_dielectric_constant": 19.3, "mean_born_charges_e": {"Hf": 4.51, "Lu": 3.59, "N": -3.13, "O": -2.62}}, "notes_on_the_results": {"remarks": ["2 of the 6 melts showed Bragg peaks at first, and ended amorphous only when cooled again, faster."]}, "run_times": ["r²SCAN+rVV10 relaxation, perturbation theory with a field and Allen–Feldman sums in our DFT code (100 atoms): 1,145 s on 16 vCPUs (AMD EPYC)."]}